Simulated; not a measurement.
{"formula": "K3AgCr2O8", "space_group": "P-3m1", "property": "electric field gradients and quadrupole couplings", "method": {"name": "r²SCAN", "program": "dft", "known_error": "In our tests on 74 crystals, 83 quadrupole couplings of various elements lay typically 10% from the measured ones, and within 25% four times in five, though small ones can be far off."}, "notes": ["The gradients are for atoms at rest. Vzz is the tensor's principal value of largest size. A coupling is the size of eQVzz/h, for the isotope's tabulated quadrupole moment Q (Stone, IAEA, INDC(NDS)-0833, 2021). A site's number counts its element's sites in the structure's order.", "The remaining notes are on the crystal's structure and ground state.", "The gap in r²SCAN is typically 20 to 30% too narrow, by our tests."], "values": {"sites": {"K1": {"Vzz_1e21_V_per_m2": -2.31, "asymmetry": 0.0, "Vzz_axis": "along c", "isotope": "39K", "quadrupole_coupling_size_MHz": 3.37, "highest_NQR_line_MHz": 1.68}, "K2": {"Vzz_1e21_V_per_m2": -0.42, "asymmetry": 0.0, "Vzz_axis": "along c (towards a neighbouring O)", "isotope": "39K", "quadrupole_coupling_size_MHz": 0.617, "highest_NQR_line_MHz": 0.308}, "Ag": {"Vzz_1e21_V_per_m2": -4.03, "asymmetry": 0.0}, "Cr": {"Vzz_1e21_V_per_m2": -1.55, "asymmetry": 0.0, "isotope": "53Cr", "quadrupole_coupling_size_MHz": 5.61, "highest_NQR_line_MHz": 2.81}, "O1": {"Vzz_1e21_V_per_m2": 2.52, "asymmetry": 0.0, "isotope": "17O", "quadrupole_coupling_size_MHz": 1.56, "highest_NQR_line_MHz": 0.468}, "O2": {"Vzz_1e21_V_per_m2": 4.65, "asymmetry": 0.22, "isotope": "17O", "quadrupole_coupling_size_MHz": 2.88, "highest_NQR_line_MHz": 0.855}}}, "structure": {"cell": {"a": 5.814, "c": 7.528}, "sites": [["K", "1a", 0, 0, 0], ["K", "2d", "1/3", "2/3", 0.341], ["Ag", "1b", 0, 0, 0.5], ["Cr", "2d", "1/3", "2/3", 0.7815], ["O", "2d", "1/3", "2/3", 0.9966], ["O", "6i", 0.1797, 0.8203, 0.7038]], "relaxed_in": "r²SCAN", "starting_structure": "a calculated one, made by putting other elements into a structure from the Materials Project or the Crystallography Open Database and relaxing it with the learned potential PET-OMat"}, "ground_state": {"method": "r²SCAN", "program": "dft", "energy_above_hull_meV_per_atom": 0, "magnetic_order": "none"}, "run_times": {"this_property": ["r²SCAN single point with electric field gradients (14 atoms, 240 k-points): 18 s on 4 vCPUs (Intel Xeon)."]}}